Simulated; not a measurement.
{"formula": "Ni2HfSn", "space_group": "P6_3/mmc", "property": "plasma frequency and Fermi velocity", "method": {"name": "r²SCAN", "program": "Our DFT code and BoltzTraP2 26.3.1", "known_error": "In our tests on 28 metals, its plasma frequencies missed the measured ones by 13% in the median and were mostly too high, most of all in the magnets Fe and FeSn, at 1.7 and 2.6 times the measured."}, "notes": ["BoltzTraP2 interpolated the bands from 150 irreducible k-points. The sums over the Fermi surface are at 300 K, without spin–orbit coupling. The plasma frequency is Drude's, unscreened. All electrons are taken to have one mean free path λ, which isn't calculated. Correlations that make electrons heavier are left out."], "values": {"plasma_frequency_eV": 3.65, "rms_fermi_velocity_1e5_m_per_s": 3.3, "resistivity_times_mean_free_path_1e-16_ohm_m2": 14.3, "lowest_plasma_frequency_eV": 2.63, "highest_plasma_frequency_eV": 4.07, "resistivity_times_mean_free_path_along_best_axis_1e-16_ohm_m2": 12.6, "resistivity_times_mean_free_path_along_worst_axis_1e-16_ohm_m2": 19.5}, "structure": {"cell": {"a": 4.228, "c": 8.051}, "sites": [["Ni", "4f", "1/3", "2/3", 0.5915], ["Hf", "2c", "1/3", "2/3", 0.25], ["Sn", "2a", 0, 0, 0]], "relaxed_in": "r²SCAN", "starting_structure": "a calculated one from the Open Quantum Materials Database"}, "ground_state": {"method": "r²SCAN", "program": "our DFT code", "energy_above_hull_meV_per_atom": 46, "magnetic_order": "none"}, "notes_on_the_results": {"notes": ["The plasma frequency is 4.07 eV in the ab plane and 2.63 along c, with a root mean square of 3.65. On their own k-mesh, these sums have 0.73 states per eV and atom at the Fermi level.", "The resistivity times λ is 12.6 × 10⁻¹⁶ Ω m² in the ab plane and 19.5 along c, with a harmonic mean of 14.3.", "The remaining notes are on the crystal's structure and ground state.", "An estimate puts this formula's other structure higher. It rests on a stored DFT result in VASP's r²SCAN, shifted by a fit to the scale of our DFT code's r²SCAN. Only the shift depends on a structure that a learned potential relaxed."]}, "run_times": {"this_property": ["Our DFT code, r²SCAN single point with band energies, 2 runs (8 atoms, 405 k-points): 23 s (bands at 64 k-points) and 27 s (bands at 150 k-points) on 4 vCPUs (Intel Xeon).", "Our DFT code, r²SCAN single point with band energies (8 atoms, 405 k-points, bands at 320 k-points): 19 s on 16 vCPUs (Intel Xeon).", "BoltzTraP2, band interpolation and Boltzmann transport, 2 runs (8 atoms, 6 bands): 6 s (64 irreducible k-points) and 7 s (150 irreducible k-points) on 4 vCPUs (AMD EPYC).", "Together these used 9.3 vCPU-minutes."]}}